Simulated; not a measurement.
{"molecule": "VCl3(NCO)", "what": "The cross section and rate for the ionisation of trichloro(isocyanato)vanadium by electrons, with its polarisability, in the gas", "formula": "CCl3NOV", "ligands": {"NCO": "isocyanato"}, "about": "Each species is calculated as one molecule in vacuum, in its lowest form found. Molecules are chosen to fill series, and some have never been made.", "series": ["The ions of MCl3(NCO), in the gas", "The ions of VCl3X, in the gas", "The ions of VCl₄₋ₙ(NCO)ₙ, in the gas"], "method": {"structure": "The lowest form found of the neutral, a doublet, from starts that the learned potential OrbMol-v2 proposed. It was relaxed in ωB97X-D3(BJ), in PySCF.", "cross_section": "The binary-encounter-Bethe (BEB) model of Kim and Rudd (Phys. Rev. A 50, 3954), a formula with no fitted constant, on the binding and kinetic energies of Hartree–Fock orbitals from PySCF 2.15.1. Those are in def2-TZVP. The level with the largest share (29%) of the orbital that ωB97X-D3(BJ)'s ion lacks is moved to ωB97M-V's vertical ionisation energy, as is any that lies above that, and the others keep Hartree–Fock's energies, which are often too deep. The rates depend strongly on those levels, so they're rougher than the peak. It's the total over all the ions that a collision gives, but leaves out excitation followed by autoionisation. Orbitals of like energies are listed together. Atoms beyond Ne have that basis uncontracted, and SBKJC core potentials, after Huo and Kim (Chem. Phys. Lett. 319, 576). Ionisation from those cores is left out.", "on_G₀W₀'s_levels": "The same sum, on ωB97X-D3(BJ)'s orbitals in that basis, with their binding energies from PySCF's G₀W₀ (density-fitted, by analytic continuation), and with no level moved. Each estimates a band of the photoelectron spectrum, without spin–orbit coupling, though beyond about 20 eV a real band often breaks up into satellites. Levels that DFT puts deeper than 40 eV only keep DFT's energies, and are marked so. A level's make-up is Löwdin's, in the free atoms' orbitals. Each spin has levels of its own, which only roughly stand for the ion's multiplets.", "dipole_and_polarisability": "ωB97M-V without its VV10 term, in PySCF, with all electrons in x2c-TZVPPall and diffuse functions. The polarisability is the electronic part alone, from the dipole in small static fields."}, "checks_against_measurements": ["On 1 measured peak cross section of a transition metal's compound, BEB on Hartree–Fock's levels is off by 0.30 Å² (2.0%), but that is too few to judge. BEB on G₀W₀'s levels is off by 9.7%.", "The rates, and the cross sections away from the peak, aren't checked.", "On 23 measured first photoelectron bands of transition metals' compounds (mostly closed shells), G₀W₀ is off by a mean of 0.25 eV (2.6%) and at most 0.7 eV, which passes the limit of 5% that was set beforehand. Their deeper levels aren't checked.", "On 16 measured polarisabilities (of hydrides, halides, three metallocenes and OsO4), ωB97M-V is off by a mean of 0.31 Å³ (3.6%), which passes the limit of 6% that was set beforehand, as do its trends. It had no case like this one, so this counts as unchecked."], "doubts": ["Some of these results are doubtful; see the notes after them."], "vertical_ionisation_energy_eV": {"ωB97M-V": 9.59, "PBE0-D3(BJ)": 9.3, "r²SCAN-D4": 8.69, "B2GP-PLYP-D3(BJ)": 8.24, "CCSD(T)": 8.82}, "Hartree–Fock_orbitals_[binding_eV,kinetic_eV,electrons]": [[12.6, 36.8, 2], [12.7, 48.7, 1], [12.8, 25.8, 2], [12.8, 36.6, 1], [12.9, 35.1, 1, "moved to the ionisation energy"], [13.9, 34.3, 3], [14.0, 29.7, 1], [14.2, 24.3, 3], [14.5, 29.4, 2], [15.0, 35.7, 3], [15.3, 36.8, 1], [15.4, 33.1, 1], [15.5, 26.7, 1], [18.4, 57.6, 1], [18.5, 47.1, 3], [19.7, 97.9, 1], [19.9, 61.3, 1], [20.0, 81.0, 1], [21.4, 68.7, 2], [30.1, 16.3, 6], [34.6, 59.7, 2], [40.9, 75.6, 2], [58.8, 75.1, 1], [60.6, 75.5, 2], [62.5, 75.9, 2], [63.9, 76.2, 1], [93.2, 41.6, 1], [95.7, 41.7, 1], [311.3, 436.0, 2], [424.8, 601.8, 2], [561.9, 794.4, 2]], "BEB_cross_section_Å²": {"10 eV": 0.0274, "12 eV": 0.17, "15 eV": 1.09, "20 eV": 4.36, "30 eV": 9.31, "50 eV": 13.8, "70 eV": 15.0, "100 eV": 14.9, "200 eV": 12.2, "500 eV": 7.35, "1000 eV": 4.5}, "its_peak": {"eV": 82, "Å²": 15.1}, "BEB_rate_coefficient_for_Maxwellian_electrons_m³_per_s": {"kT = 2 eV": {"value": 1.8e-16, "with_the_methods'_highest_and_lowest_ionisation_energies": [1.8e-16, 2.9e-16]}, "kT = 3 eV": {"value": 1.9e-15, "with_the_methods'_highest_and_lowest_ionisation_energies": [1.9e-15, 2.3e-15]}, "kT = 5 eV": {"value": 1.5e-14, "with_the_methods'_highest_and_lowest_ionisation_energies": [1.5e-14, 1.7e-14]}, "kT = 10 eV": {"value": 9.1e-14, "with_the_methods'_highest_and_lowest_ionisation_energies": [9.1e-14, 9.5e-14]}}, "on_G₀W₀'s_levels": {"G₀W₀_levels_[binding_eV,kinetic_eV,electrons,make-up]": [[9.9, 91.8, 1, "44% Cl 3p, 37% V 3d"], [11.6, 40.7, 3, "49% Cl 3p, 31% N 2p"], [11.8, 25.6, 2, "98% Cl 3p"], [11.8, 38.8, 1, "58% Cl 3p, 24% N 2p"], [12.7, 32.0, 1, "68% Cl 3p"], [12.7, 34.2, 3, "63% Cl 3p"], [13.0, 24.6, 2, "90% Cl 3p"], [13.0, 28.0, 1, "82% Cl 3p"], [13.3, 32.7, 1, "72% Cl 3p"], [13.4, 37.9, 2, "73% Cl 3p, 20% V 3d"], [13.6, 42.3, 2, "74% Cl 3p, 22% V 3d"], [13.6, 70.5, 1, "54% V 3d, 37% Cl 3p"], [13.9, 39.4, 2, "74% Cl 3p"], [14.0, 28.4, 1, "85% Cl 3p"], [16.6, 48.3, 4, "39% O 2p, 34% C 2p"], [17.2, 62.8, 2, "36% O 2p, 32% N 2p"], [18.4, 69.7, 2, "37% O 2p, 21% N 2p"], [25.3, 16.6, 6, "91% Cl 3s"], [29.2, 61.4, 2, "45% N 2s, 26% C 2p"], [34.8, 76.9, 2, "55% O 2s"], [50.6, 73.9, 1, "98% V 3p", "DFT's"], [52.1, 74.4, 3, "99% V 3p", "DFT's"], [52.8, 74.6, 2, "98% V 3p", "DFT's"], [79.8, 41.0, 2, "97% V 3s", "DFT's"], [284.4, 435.2, 2, "99% C 1s", "DFT's"], [393.5, 601.3, 2, "100% N 1s", "DFT's"], [525.3, 793.7, 2, "100% O 1s", "DFT's"]], "BEB_cross_section_Å²": {"10 eV": 0.00455, "12 eV": 0.14, "15 eV": 1.94, "20 eV": 5.9, "30 eV": 11.5, "50 eV": 16.3, "70 eV": 17.6, "100 eV": 17.3, "200 eV": 14.0, "500 eV": 8.4, "1000 eV": 5.13}, "its_peak": {"eV": 78, "Å²": 17.6}, "BEB_rate_coefficient_for_Maxwellian_electrons_m³_per_s": {"kT = 2 eV": 2.5e-16, "kT = 3 eV": 2.6e-15, "kT = 5 eV": 2e-14, "kT = 10 eV": 1.1e-13}, "agreement": "Its first level, at 9.85 eV, is 3% above ωB97M-V's vertical ionisation energy. Its peak is 17% above that on Hartree–Fock's levels, and its rate at kT = 3 eV is 40% above theirs."}, "in_ωB97M-V": {"dipole_moment_D": 0.31, "mean_polarisability_Å³": 15.9}, "atoms_in_ωB97X-D3(BJ)_Å": "V 0.000 0.000 0.000; Cl -1.831 -0.766 -0.766; Cl -0.420 1.695 1.207; Cl 0.974 -1.468 1.193; O 2.223 -0.482 -3.321; C 1.655 -0.104 -2.385; N 1.081 0.344 -1.415", "notes_on_the_results": {"doubts": ["ωB97M-V is 0.78 eV from CCSD(T) for the vertical ionisation energy, so the main value is unsure.", "CCSD(T) is unsure, since its triples move it by 1.30 eV for the vertical ionisation energy."]}, "run_times": ["ωB97X-D3(BJ) relaxations of a neutral species, with its vibrations, and its single points in four functionals and with spin–orbit coupling, and its ions at that structure, its Hartree–Fock orbitals and its dipole in small fields, in PySCF (7 atoms): 1,731 s on 8 vCPUs (AMD EPYC).", "ωB97X-D3(BJ) single points of a neutral and its cation, with the neutral's Hartree–Fock orbitals and G0W0 levels, in PySCF (7 atoms): 302 s on 4 vCPUs (AMD EPYC)."]}